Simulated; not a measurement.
{"formula": "Rb2UOCl5", "space_group": "I4mm", "property": "refractive index and optical absorption", "method": {"name": "r²SCAN+U by independent particles, moved to HSE06's gap, without excitons, local fields, phonons or spin–orbit coupling", "program": "dft", "known_error": "We have no test on magnets, and in our tests on 54 other crystals with direct gaps over 1.2 eV, it missed the refractive index measured below the gap by 3% on average."}, "notes": ["In a magnet one shift for all transitions is crude, and those within an ion's own shell, which colour many such crystals, are missing. With uranium, spin–orbit coupling could lower the edge by anything from almost nothing to about 1.2 eV, and no value from this spectrum is corrected for that. If p, d or f levels of uranium form a band edge, spin–orbit coupling mixes them, which can brighten a weak or forbidden transition, though not one that parity forbids, and can shrink the spread between polarisations. r²SCAN+U misplaces the f levels of uranium, so the transitions from or to them are unreliable.", "Spin–orbit coupling, which is left out, splits a partly filled f shell, and may change the gap and this spectrum markedly.", "The onsets share the error of HSE06's gap. We have no test on such magnets, and in our tests on four magnetic dioxides of actinides HSE06 missed the measured gap by 0.3 eV on average.", "Coordinates of k are in the reciprocal axes of the conventional cell.", "The remaining notes are on the crystal's structure and ground state.", "The ground state's moments on uranium are the spins alone, without the orbital moments that spin–orbit coupling brings. The real moments on uranium, and their order, may be quite different, or they may vanish.", "In our tests on UO₂, CeO₂ and CeF₃, the gap in r²SCAN+U was about 1 to 3 eV too narrow (against the measured gaps in Chen and Kaltsoyannis, J. Phys. Chem. C 126, 11426, 2022; Lukens et al., Chemical Science, 2023; and Itoh et al., Journal of Luminescence, 2009).", "With spin–orbit coupling a gap in r²SCAN+U is usually too narrow, so it needn't be nearer the real one than the gap without.", "r²SCAN+U can choose the wrong magnetic order, or give one to a crystal that really has none."], "caution": "Some of these results are doubtful; see the notes after them.", "values": {"refractive_index_at_long_wavelengths": 1.68, "electronic_permittivity": 2.82, "refractive_index_at_589_nm": 1.7, "refractive_index_at_589_nm_by_polarisation": {"across c": 1.7, "along c": 1.72}, "birefringence_at_long_wavelengths": 0.028, "birefringence_at_589_nm": 0.027, "abbe_number": 37, "onset_of_direct_absorption_at_1_per_μm_eV": 4.49, "onset_above_band_gap_eV": 0.8, "onset_of_direct_absorption_at_10_per_μm_eV": 5.3, "direct_absorption_at_589_nm_per_μm": 0, "efficiency_of_an_ideal_solar_cell_0.5_μm_thick_by_direct_absorption_percent": 0.1}, "structure": {"cell": {"a": 7.468, "c": 9.77}, "sites": [["Rb", "4b", 0, 0.5, 0], ["U", "2a", 0, 0, 0.2391], ["O", "2a", 0, 0, 0.0538], ["Cl", "2a", 0, 0, 0.5018], ["Cl", "8c", 0.2503, 0.2503, 0.2515]], "relaxed_in": "r²SCAN+U (U = 1 eV on uranium)", "starting_structure": "a calculated one from the Alexandria database"}, "ground_state": {"method": "r²SCAN+U", "program": "dft", "energy_above_hull_meV_per_atom": 34, "magnetic_order": "ferromagnetic", "kind_of_order_is_decided_in_this_method": false}, "notes_on_the_results": {"notes": ["Every transition is moved up by 1.45 eV, which makes the least direct gap 3.69 eV, as in HSE06. That is also its band gap.", "The transition across r²SCAN+U's least direct gap, at the zone-boundary point k = (0.5, 0, 0.5), is forbidden or nearly so: its Kane energy 2|p|²/m is under 0.01 eV. No transition at that point up to 3.0 eV higher has a mean Kane energy of 1 eV.", "Direct absorption that is under 1 per μm, but can still matter in a thick piece, begins at the least direct gap of 3.69 eV.", "Some polarisation reaches 1 per μm at 4.48 eV, but from 4.54 to 4.89 eV none does, and only at 4.98 eV do they all. By axis, it is first reached at 4.48 eV across c and 4.90 eV along c. In between, the strongest absorption falls back to 0.00 per μm, at 4.68 eV.", "Up to 11 eV, the mean ε₂, smoothed by 0.1 eV, has 5 peaks, of which the lowest in energy and the most prominent are 1.5 at 5.8 eV, 1.5 at 6.8 eV, 2.6 at 8.5 eV and 1.7 at 9.1 eV.", "A weaker band lies below the main absorption, and the onset at 1 per μm may be either's.", "The remaining notes are on the crystal's structure and ground state.", "The magnetic order is undecided, since the lowest states are too close to rank with confidence. The spins lie 7.2 Å or more apart and hardly couple, so they would be paramagnetic at all but the lowest temperatures.", "The gap depends on the order: in r²SCAN+U and on the same k-points, another state, with opposed spins and no net moment, has a gap that is 0.06 eV wider."]}, "run_times": {"this_property": ["HSE06 single point with band energies, 2 runs (9 atoms, 3×3×3 k-mesh, bands at 4 k-points, spin-polarised): 66 to 86 s each on 16 vCPUs.", "PBEsol+U single point, 2 runs (9 atoms, 2×2×2 k-mesh, spin-polarised): 10 s each on 4 vCPUs (Intel Xeon).", "PBEsol+U search for the lowest filling of the orbitals (9 atoms, 2×2×2 k-mesh, spin-polarised, light settings): 28 s on 4 vCPUs (Intel Xeon).", "r²SCAN+U single point with independent-particle optics, 2 runs (9 atoms, 144 k-points, spin-polarised): 35 s (1 k-point for the optics, 30 empty bands) and 12 min (61 empty bands, k·p interpolation between the k-points) on 4 vCPUs.", "Together these used 95 vCPU-minutes."]}}